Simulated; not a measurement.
{"series": "Substitutional S at the 90° Shockley partial (single period) in diamond-cubic elements", "what_changes": "the host", "about": "These values are gathered from the members' own records, and the series may have further members that aren't given here. A pair of members is compared in the methods that have both. The methods disagree on it if two put it in opposite orders, each by more than any stated margin, and it's otherwise too close to tell if one is within that margin. Signs are counted likewise. A percentage is null where the mean size is within the margin. Agreement between methods doesn't show that they're right.", "quantities": [{"quantity": "the binding energy at the best place found, with the Fermi level at mid-gap unless a note says otherwise, in eV (positive for attraction)", "methods_and_checks": ["Plane-wave PAW DFT, on periodic arrays of dislocations 1 to 4 nm apart. r²SCAN relaxed the structures, and the other methods are single points. This kind of calculation missed its small check against measurements. In Si, r²SCAN binds neutral O 44% and neutral B 90% more strongly than measured, and neutral Au 53% more weakly, though measurements average over sites. A weaker check of sites, mostly against images of nitride alloys, passed with 9 of 10: in eight cases in GaN, AlN and diamond (four from one experiment) r²SCAN puts the solute on the observed side of the core, as its size alone would, and in GaN it picks the dislocation that gathers more Al, but not the one that gathers more Mg. Binding energies in other hosts, and the charge levels, are unchecked."], "members": [{"member": "Si", "note": "Its charge is 0 at the core and +1 in the perfect crystal. Its record lists doubts.", "r²SCAN": 1.47, "HSE06": 1.46, "dielectric-dependent r²SCAN hybrid": 1.5}, {"member": "Ge", "note": "Its charge is 0 at the core and +1 in the perfect crystal. Its record lists doubts.", "r²SCAN": 1.7, "HSE06": 1.75, "dielectric-dependent r²SCAN hybrid": 1.73}], "agreement": {"margin": 0.03, "all methods": {"on_each_member's_sign": {"agree": 2, "disagree": 0}, "on_each_pair's_order": {"agree": 1, "disagree": 0}}, "HSE06 against r²SCAN": {"on_each_member's_sign": {"agree": 2, "disagree": 0}, "on_each_pair's_order": {"agree": 1, "disagree": 0}, "mean_difference": 0.02, "mean_absolute_difference_as_percent_of_the_mean_size": 1.9, "mean_absolute_difference_in_changes_between_members_as_percent_of_their_mean_size": 26.1}, "dielectric-dependent r²SCAN hybrid against r²SCAN": {"on_each_member's_sign": {"agree": 2, "disagree": 0}, "on_each_pair's_order": {"agree": 1, "disagree": 0}, "mean_difference": 0.03, "mean_absolute_difference_as_percent_of_the_mean_size": 1.9, "mean_absolute_difference_in_changes_between_members_as_percent_of_their_mean_size": 0.0}}}]}